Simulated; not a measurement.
{"series": "Sb in place of P at the dislocations of GaP", "what_changes": "the dislocation", "about": "These values are gathered from the members' own records, and the series may have further members that aren't given here. A pair of members is compared in the methods that have both. The methods disagree on it if two put it in opposite orders, each by more than any stated margin, and it's otherwise too close to tell if one is within that margin. Signs are counted likewise. A percentage is null where the mean size is within the margin. Agreement between methods doesn't show that they're right.", "quantities": [{"quantity": "the binding energy at the best place found, with the Fermi level at mid-gap unless a note says otherwise, in eV (positive for attraction)", "methods_and_checks": ["Plane-wave PAW DFT, on periodic arrays of dislocations 1 to 4 nm apart. r²SCAN relaxed the structures, and the other methods are single points. This kind of calculation missed its small check against measurements. In Si, r²SCAN binds neutral O 44% and neutral B 90% more strongly than measured, and neutral Au 53% more weakly, though measurements average over sites. A weaker check of sites, mostly against images of nitride alloys, passed with 9 of 10: in eight cases in GaN, AlN and diamond (four from one experiment) r²SCAN puts the solute on the observed side of the core, as its size alone would, and in GaN it picks the dislocation that gathers more Al, but not the one that gathers more Mg. Binding energies in other hosts, and the charge levels, are unchecked."], "members": [{"member": "90° Shockley partial (Ga core; double period)", "r²SCAN": 0.69, "HSE06": 0.68, "dielectric-dependent r²SCAN hybrid": 0.7}, {"member": "90° Shockley partial (P core; double period)", "note": "In r²SCAN the clean cell would itself take up charge at that Fermi level, so the neutral line isn't the true reference there.", "r²SCAN": 0.49, "HSE06": 0.49, "dielectric-dependent r²SCAN hybrid": 0.49}, {"member": "30° Shockley partial (Ga core)", "r²SCAN": 0.4, "HSE06": 0.4, "dielectric-dependent r²SCAN hybrid": 0.41}, {"member": "30° Shockley partial (P core)", "r²SCAN": 0.35, "HSE06": 0.34, "dielectric-dependent r²SCAN hybrid": 0.35}, {"member": "perfect 60° dislocation (Ga core)", "r²SCAN": 0.95, "HSE06": 0.94, "dielectric-dependent r²SCAN hybrid": 0.96}, {"member": "perfect 60° dislocation (P core)", "r²SCAN": 0.62, "HSE06": 0.61, "dielectric-dependent r²SCAN hybrid": 0.63}, {"member": "Lomer edge dislocation (Ga core)", "note": "Its record lists doubts.", "r²SCAN": 1.26, "HSE06": 1.25, "dielectric-dependent r²SCAN hybrid": 1.28}, {"member": "Lomer edge dislocation (P core)", "note": "Its record lists doubts.", "r²SCAN": 0.65, "HSE06": 0.64, "dielectric-dependent r²SCAN hybrid": 0.66}, {"member": "perfect screw dislocation (glide set)", "r²SCAN": 0.46, "HSE06": 0.46, "dielectric-dependent r²SCAN hybrid": 0.47}], "agreement": {"margin": 0.03, "all methods": {"on_each_member's_sign": {"agree": 9, "disagree": 0}, "on_each_pair's_order": {"agree": 34, "disagree": 0, "too_close_to_tell": 2}}, "HSE06 against r²SCAN": {"on_each_member's_sign": {"agree": 9, "disagree": 0}, "on_each_pair's_order": {"agree": 34, "disagree": 0, "too_close_to_tell": 2}, "mean_difference": -0.00667, "mean_absolute_difference_as_percent_of_the_mean_size": 1.0, "mean_absolute_difference_in_changes_between_members_as_percent_of_their_mean_size": 1.5}, "dielectric-dependent r²SCAN hybrid against r²SCAN": {"on_each_member's_sign": {"agree": 9, "disagree": 0}, "on_each_pair's_order": {"agree": 34, "disagree": 0, "too_close_to_tell": 2}, "mean_difference": 0.00889, "mean_absolute_difference_as_percent_of_the_mean_size": 1.4, "mean_absolute_difference_in_changes_between_members_as_percent_of_their_mean_size": 1.9}}}]}